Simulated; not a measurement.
{"formula": "NdMgNi4H4", "space_group": "Pmn2_1", "property": "magnetic ground state among collinear orders", "method": {"name": "r²SCAN", "program": "our DFT code", "known_error": "On metals of V to Ni other than oxides and halides in our tests, it told rightly whether a magnet has a net moment or is an antiferromagnet in 82 of 96, made strong magnets' net moments 14% too large on average, and gave moments to 13 of 22 that have no magnetic order. Its competing phases and elements may have used any of our builds. Put on one zero, their energies agreed within 0.13 meV per atom in nine of ten, but about one magnetic run in fifty ended in another state."}, "notes": ["The moments are spins alone, and a site's is that within a sphere whose radius is about 0.4 of its atom's shortest bond.", "A label such as Ni1 counts that element's sites, in the structure's order.", "Nd is calculated as trivalent, with its 4f electrons held in the core, so their moment and levels are left out. Its PAW file is pslibrary's, regenerated with an added f projector that was set by agreement with VASP.", "Plain r²SCAN's moments in the antiferromagnetic metals that we tested were about right where the measured ones are large, but 1 to 2 μB too high where those are about 2 μB or less. Plain r²SCAN also gives moments, small or large, to many metals that have no magnetic order."], "caution": "Some of these results are doubtful; see the notes after them.", "values": {"magnetic_order_without_4f_moments": "antiferromagnetic", "kind_of_order_is_decided_in_this_method": true, "net_moment_without_4f_moments_μB_per_formula_unit": 0.0, "site_moments_without_4f_moments_μB": {"Ni1": [0.28, -0.28], "Ni2": [0.35, -0.35], "Ni3": [0.25, -0.25]}, "list_of_orders": [{"order": "the ground state's order (spins opposed in all of the Ni1–Ni3 pairs at 2.90 Å and all of the Ni1–Ni2 pairs at 2.95 Å)", "energy_meV_per_magnetic_atom": -7.0}, {"order": "parallel spins", "energy_meV_per_magnetic_atom": 0}, {"order": "spins opposed in all of the Ni1–Ni2 pairs at 2.95 Å (0.2 μB on only 1/4 of the Ni)", "energy_meV_per_magnetic_atom": 0.1}]}, "structure": {"cell": {"a": 5.046, "b": 5.436, "c": 7.318}, "sites": [["Nd", "2a", 0, 0.2038, 0], ["Mg", "2a", 0, 0.6857, 0.2218], ["Ni", "2a", 0, 0.053, 0.62], ["Ni", "2a", 0, 0.5072, 0.6022], ["Ni", "4b", 0.2426, 0.2725, 0.379], ["H", "2a", 0, 0.5664, 0.8213], ["H", "2a", 0, 0.7796, 0.5093], ["H", "4b", 0.2517, 0.0132, 0.2553]], "relaxed_in": "r²SCAN", "starting_structure": "a calculated one from the Materials Project"}, "ground_state": {"method": "r²SCAN", "program": "our DFT code", "energy_above_hull_meV_per_atom": 78}, "notes_on_the_results": {"notes": ["By their coarse meshes of k-points, the list's energies can be several meV off.", "Spins are parallel out to 2.69 Å, and opposed in all of the Ni1–Ni3 pairs at 2.90 Å and in all of the Ni1–Ni2 pairs at 2.97 Å. DFT often gives a metal weak moments, outside its 4f shells, that the real one lacks, so this one's may not be real. In the real crystal, ordered 4f spins can induce such weak moments, and set their order.", "This is the lowest state found from 59 collinear starts. The list's distances and energies, per Ni, are from rougher runs with fewer k-points, on the structure relaxed from parallel spins. With the two compared states relaxed and with the full k-points, this state lies 7.7 meV per Ni below parallel spins. The list leaves out the state without moments, which lies at +0.2."]}}